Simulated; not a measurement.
{"property": "capture of carriers at a defect's level", "host": "silicon", "formula": "Si", "space_group": "Fd-3m", "defect": "an interstitial Si", "symbol": "Si_i", "level": "(+2/+1)", "series": ["Capture at the levels of Si_i in silicon", "Capture at the (+2/+1) level of Si_i in silicon, alone and with a neighbouring defect", "Capture at the (+2/+1) level of interstitials in silicon", "Capture at the (+2/+1) level of interstitial Si, in several hosts"], "method": "Every value is calculated by DFT, and not measured, in our plane-wave PAW DFT code. Each is under its method's name: the screened hybrid HSE06; DD-r²SCAN, which is r²SCAN with a share of 1/ε∞ = 0.089 of unscreened exact exchange; the middle-range hybrid HISS; or plain r²SCAN, whose gap is too narrow. The cell has 216 sites, on r²SCAN's lattice, with a shifted 2×2×2 k-mesh and smooth cutoffs centred on 300 eV (HSE06, DD-r²SCAN, HISS and r²SCAN). Each charge's start came from a search of many sites, shapes and spins in r²SCAN and HSE06, on an earlier build. HSE06 relaxed those starts. To find two states that a downhill path joins, one charge's structure is then given the other charge and relaxed. Each method relaxed both states at those spins, and followed each along the line through the minima, with closed shells kept unpolarised. Lower electronic states were searched for at both minima's structures, and not at the other points. The points take a looser SCF tolerance than the default, which moved a test's energy by under 0.2 meV. Where the carrier leaves its orbital on the defect, the difference of the two curves is extended as a straight line. Levels have Kumagai and Oba's correction (Phys. Rev. B 89, 195205), and count from that method's own band edges. Cross-sections follow Alkauskas, Yan and Van de Walle (Phys. Rev. B 90, 075202), on each method's anharmonic curves. All take HSE06's electron–phonon coupling with the bands within 26 meV of the edge, uncorrected for the cell's charge, and a point charge's Sommerfeld factor at HSE06's harmonic mean mass. That analysis is by our own code. There is no spin–orbit coupling, dispersion term, vibrational entropy or narrowing of the gap by vibrations.", "lab_check": {"result": "This kind missed most of the marks that were set before it was compared with measurements. Only its levels passed. The figures are HSE06's, mostly for Si, Ge and GaN, and no gate oxide or silicon nitride was checked.", "levels": "Passed in HSE06 and DD-r²SCAN, and missed in the other two. 55 of 57 were found, and missed by 0.13 eV on average (10% of the gap), and by up to 0.67. DD-r²SCAN's missed by 0.13, HISS's by 0.18 and r²SCAN's by 0.28. Differences within a host missed by 0.14 eV, which is 90% of their mean size, though those over 0.2 eV had the right sign in 93% of pairs. The only three in oxides (Ga₂O₃ and ZnO) were all about 0.4 eV too shallow (34 to 71% of their depth). HSE06's gaps of GaN and AlN are 8% too narrow, and the other hybrids' 5 to 16% too wide. Oxides' gaps may be further off.", "relaxation_energies": "Missed. 20 were too large by 0.17 eV on average (53% of the measured mean), as an offset and not a factor, and the other hybrids' were larger still. In GaN about 0.07 eV of that comes from how the measured ones are defined. Changes within a host were good to 28%, and those over 0.1 eV had the right sign in 96% of pairs. Ten phonon energies were 37% too low, largely as they leave out the ions beyond the cell.", "light": "Missed. All 16 energies were too low, by 0.45 eV on average (17%; DD-r²SCAN's missed by 12% and HISS's by 11%) and by up to 1.3 in ZnO, though changes over 0.2 eV within a host all had the right sign. Ten widths in GaN were within 11% on average, but their order was unreliable.", "cross_sections": "Missed badly. 30 of 44 got a value. The 16 that release under three times their relaxation energy were off by a median factor of 10, and by up to 10⁵. The other 14 were off by a median factor of about 6,000, and by up to 10¹⁰ or more, nearly all too low, as were all 7 at attractive centres.", "barriers": "Missed. The cross-sections' own had a value for only 11, which missed by 0.02 eV on average, or as much as their size. Of the 16 classical barriers on the curves, 8 were under 0.1 eV, and the rest were 0.12 to 2.3 eV. So a high barrier or a small cross-section here doesn't show that the real capture is slow."}, "known_error": "A random sample, of 69 levels of 25 defects, was repeated in HSE06 in a cell about twice as large, at one k-point. In gaps over 2 eV the levels moved by 0.3% of the gap on average, the relaxation energies by 1.5% of their mean and the barriers by 5% of theirs. In narrower gaps those were 1.3%, 7% and 27%, the last mostly in a few cases. Cross-sections typically moved under twofold, but at worst by over 10⁵ (in Ge). By the later, fuller set of those repeats, about one in nine distances between the minima, and one in seven Huang–Rhys factors, moved by 10% or more. Searching 26 crossings in all coordinates changed their barriers by about 20% of their mean, and lowered 5 by over 0.1 eV. In a small cell, VASP's HSE06 repeated 172 sums of the two relaxation energies to 0.3% of their mean in the wider gaps, and to 0.5% in the narrower. In one more it ended in another electronic state, and was 55% higher. A barrier that rests on an extended curve is rough. Searching 61 defects again, with three times the random moves, found a lower state at 7 of their 183 stable charges (4%).", "definitions": "Q is the mass-weighted distance along the straight line from the higher charge's minimum (x = 0) to the lower's (x = 1). A charge's relaxation energy is its energy at the other's structure above its own minimum. Its phonon energy is from the cell's curvature along Q about that minimum, and its Huang–Rhys factor counts the phonons in its relaxation. A barrier on the curves is the least classical energy at which the two states meet, with the carrier at its band's edge. Tunnelling or a crossing off the line can make a real activation energy far lower, and a repulsive centre's field adds to it. Marcus's is (released − λ)²/4λ, for the mean relaxation energy λ, where the two are within twofold. A capture is inverted if it releases more than the final charge's relaxation energy. Light's energies are vertical ones, between the level and that band's edge. They're given where they lie in the gap and both charges keep the carrier on the defect, and don't show that it glows. A width is at half height, for a Gaussian. It takes one vibration along the line for all those in the cell, and so is narrower than they would give wherever soft and stiff ones both take part. A cross-section is for direct capture by many phonons alone, into one final structure, and is the coefficient over √(3kT/m), with the density-of-states mass. It leaves out capture through excited or hydrogen-like states, other vibrations, Auger capture and light, so a real one can be far larger. The carrier is taken to be in its band, though many oxides trap holes by themselves. A host's atom between the sites, with an empty site beside it, has sometimes just swung aside by about 1 Å, with its bonds whole. A small v is a vacancy.", "notes_with_values_in_HSE06_unless_they_name_another_method": ["Some of these results are doubtful; see the notes after them."], "band_gap_eV": {"HSE06": 1.14, "DD-r²SCAN": 1.15, "HISS": 1.42, "r²SCAN": 0.77}, "level_above_valence_band_eV": {"HSE06": 0.69, "DD-r²SCAN": 0.61, "HISS": 0.84, "r²SCAN": 0.41}, "distance_between_the_minima_u½Å": {"HSE06": 2.87, "DD-r²SCAN": 3.03, "HISS": 3.18, "r²SCAN": 2.85}, "longest_move_of_an_atom_Å": {"HSE06": 0.47, "DD-r²SCAN": 0.51, "HISS": 0.53, "r²SCAN": 0.47}, "states": [{"charge": 2, "net_spin_μB": 0, "structure_in_HSE06": "One Si lies between the sites, with 10 Si at 2.47 to 2.78 Å.", "relaxation_energy_eV": {"HSE06": 0.35, "DD-r²SCAN": 0.39, "HISS": 0.43, "r²SCAN": 0.35}, "phonon_energy_meV": {"HSE06": 19, "DD-r²SCAN": 20, "HISS": 19, "r²SCAN": 20}, "Huang_Rhys_factor": {"HSE06": 18.0, "DD-r²SCAN": 20.0, "HISS": 22.0, "r²SCAN": 17.0}}, {"charge": 1, "net_spin_μB": 1, "structure_in_HSE06": "One Si lies between the sites, with 10 Si at 2.42 to 3.07 Å.", "relaxation_is_a_rough_one_from_an_extended_curve_in": "HSE06, DD-r²SCAN, HISS and r²SCAN", "relaxation_energy_eV": {"HSE06": 0.22, "DD-r²SCAN": 0.24, "HISS": 0.3, "r²SCAN": 0.23}, "phonon_energy_meV": {"HSE06": 19, "DD-r²SCAN": 19, "HISS": 20, "r²SCAN": 18}, "Huang_Rhys_factor": {"HSE06": 12.0, "DD-r²SCAN": 13.0, "HISS": 14.0, "r²SCAN": 13.0}}], "electron_capture": {"reaction": "Si_i(+2) + e⁻ → Si_i(+1)", "centre": "attractive", "energy_released_eV": {"HSE06": 0.45, "DD-r²SCAN": 0.54, "HISS": 0.58, "r²SCAN": 0.36}, "barrier_rests_on_an_extended_curve_in": "HSE06, DD-r²SCAN, HISS and r²SCAN", "barrier_on_the_curves_eV": {"HSE06": 0.11, "DD-r²SCAN": "0.1 to 0.2, by where the extension begins", "HISS": 0.15, "r²SCAN": 0.03}, "Marcus's_barrier_eV": {"HSE06": 0.02, "DD-r²SCAN": 0.04, "HISS": 0.03, "r²SCAN": 0.0}, "absorbed_light_that_frees_the_carrier_eV": {"HSE06": 0.8, "DD-r²SCAN": 0.93, "HISS": 1.01, "r²SCAN": 0.71}, "doubts_on_the_cross_section": "A value over 1.3e-13 cm² passes what s-wave scattering allows at 300 K, so it only shows that the capture is very fast.", "direct_multiphonon_cross_section_at_300_K_cm²": {"HSE06": 9.2e-14, "HISS": 3.7e-14, "r²SCAN": 9.6e-13}, "its_range_among_the_hybrids_in_decades": 0.4, "in_HSE06": {"coupling_eV_per_u½Å": 0.041, "coupling_taken_at": "Si_i(+1)", "Sommerfeld_factor_at_300_K": 15.0, "coefficient_at_300_K_cm³_per_s": 1.9e-06, "cross_section_cm²": {"150 K": 3.6e-14, "450 K": 1.5e-13}, "its_activation_energy_near_300_K_eV": 0.03}}, "hole_capture": {"reaction": "Si_i(+1) + h⁺ → Si_i(+2)", "centre": "repulsive", "energy_released_eV": {"HSE06": 0.69, "DD-r²SCAN": 0.61, "HISS": 0.84, "r²SCAN": 0.41}, "barrier_on_the_curves_eV": {"HSE06": 0.09, "DD-r²SCAN": 0.03, "HISS": 0.13, "r²SCAN": 0.0}, "Marcus's_barrier_eV": {"HSE06": 0.14, "DD-r²SCAN": 0.07, "HISS": 0.16, "r²SCAN": 0.01}, "emitted_light_eV": {"HSE06": 0.33, "DD-r²SCAN": 0.22, "HISS": 0.41, "r²SCAN": 0.06}, "its_width_at_0_K_eV": {"HSE06": 0.2, "HISS": 0.21}, "direct_multiphonon_cross_section_at_300_K_cm²": {"HSE06": 4e-18, "DD-r²SCAN": 9.6e-18, "HISS": 1.4e-18}, "its_range_among_the_hybrids_in_decades": 0.8, "in_HSE06": {"coupling_eV_per_u½Å": 0.013, "coupling_taken_at": "Si_i(+1)", "Sommerfeld_factor_at_300_K": 0.042, "coefficient_at_300_K_cm³_per_s": 6.2e-11, "cross_section_cm²": {"150 K": 3.6e-19, "450 K": 1.2e-17}, "its_activation_energy_near_300_K_eV": 0.08}}, "agreement_between_methods": {"the_level_lies": {"in the gap's upper half": "HSE06, DD-r²SCAN, HISS and r²SCAN"}, "the_lower_barrier_on_the_curves_is": {"neither, within 0.05 eV or both too high": "HSE06, HISS and r²SCAN"}, "the_electron's_capture_is": {"inverted": "HSE06, DD-r²SCAN, HISS and r²SCAN"}, "the_hole's_capture_is": {"inverted": "HSE06, DD-r²SCAN, HISS and r²SCAN"}, "range_of_λ_among_the_hybrids_as_percent_of_its_mean": 24}, "atoms_in_HSE06": {"orbital_that_takes_the_carrier": "By Löwdin's projections at x = 0.5 and one k-point, which can make like atoms differ, it has 24% on Si1 (mostly p), and 13% on the half of the atoms that is furthest from the defect.", "bonds_and_near_distances_that_change_most_Å_from_+2_to_+1": ["Si5–Si1 2.470 → 2.797", "Si7–Si1 2.774 → 2.518", "Si8–Si1 2.775 → 2.520", "Si6–Si1 2.774 → 2.520", "Si4–Si1 2.469 → 2.416", "Si2–Si1 2.469 → 2.416"], "columns": "atom | place at x = 0, in Å from the defect's middle | move to x = 1, in Å | moments at x = 0 and 1, in μB", "nearest_atoms": ["Si1 | 0.00 0.00 0.00 | -0.27 0.27 0.27 | 0.00 0.21", "Si2 | -1.43 1.42 -1.43 | 0.00 0.00 -0.08 | 0.00 0.05", "Si3 | -1.43 -1.43 1.43 | 0.00 -0.08 0.00 | 0.00 0.05", "Si4 | 1.43 1.43 1.42 | 0.08 0.00 0.00 | 0.00 0.05", "Si5 | 1.43 -1.43 -1.43 | -0.08 0.08 0.08 | 0.00 0.02", "Si6 | 0.00 0.00 2.77 | -0.01 0.00 -0.01 | 0.00 0.04", "Si7 | 0.00 2.77 0.00 | -0.01 -0.01 0.01 | 0.00 0.04", "Si8 | -2.77 0.00 0.00 | 0.01 0.01 0.01 | 0.00 0.04", "Si9 | 2.77 0.00 0.00 | 0.00 0.00 0.00 | 0.00 0.02", "Si10 | 0.00 -2.78 0.00 | 0.00 0.00 0.00 | 0.00 0.02", "Si11 | 0.00 0.00 -2.78 | 0.00 0.00 0.00 | 0.00 0.02", "Si12 | 2.79 -2.79 -2.79 | -0.07 0.07 0.07 | 0.00 0.01"]}, "curves_in_HSE06": {"columns": "x | Q in u½Å | the cell's energy in eV above its own minimum, of Si_i(+2) | of Si_i(+1). Brackets mark a point that the curve leaves out, as one charge's electrons are changing their state there or before it, and a dash one that wasn't obtained.", "points": ["-1.84 | -5.28 | 2.665 | –", "-1.49 | -4.28 | 1.467 | –", "-1.12 | -3.21 | 0.686 | –", "-0.64 | -1.82 | 0.178 | (0.297)", "0.00 | 0.00 | 0.000 | (0.201)", "0.25 | 0.72 | 0.022 | 0.130", "0.50 | 1.43 | 0.087 | 0.066", "0.75 | 2.15 | 0.196 | 0.019", "1.00 | 2.87 | 0.352 | 0.000", "1.64 | 4.69 | 0.989 | 0.176", "2.14 | 6.15 | (1.743) | 0.620", "2.70 | 7.75 | (1.961) | (0.965)", "3.34 | 9.57 | – | (1.549)"]}, "host_crystal": {"primitive_cell_Å": ["0.0000 2.7221 -2.7221", "-2.7221 -2.7221 0.0000", "0.0000 2.7221 2.7221"], "supercell_matrix": [[-3, -6, -3], [-3, 0, 3], [-3, 0, -3]], "nearest_image_Å": 16.3, "means_over_directions_in_HSE06": {"optical_permittivity": 11.22, "static_permittivity": 11.2}, "masses_of_one_band_and_valley_in_HSE06": {"electron": {"density_of_states": 0.32, "harmonic_mean": 0.26}, "hole": {"density_of_states": 0.57, "harmonic_mean": 0.22}}}, "notes_on_the_results": {"notes_with_values_in_HSE06_unless_they_name_another_method": ["Si_i(+1) is never the lowest charge (a negative U), by at least 0.04 eV: +2 and 0 are equal at 0.65 eV from the valence band's edge."]}, "run_times": ["HSE06 relaxation and search for lower electronic states in our DFT code, 3 runs (217 atoms): 25 to 36 s each on one H100.", "HSE06 in our DFT code: both charges' relaxations, the points of both curves, and the searches for lower electronic states (217 atoms): 304 s on one H100.", "HSE06 relaxation of the perfect supercell, and band edges in the primitive cell, in our DFT code (216 atoms): 23 s on one H200.", "HSE06 electron–phonon couplings with the band edges in our DFT code (217 atoms): 224 s on one H100.", "DD-r²SCAN in our DFT code: both charges' relaxations, the points of both curves, and the searches for lower electronic states (217 atoms): 354 s on one H100.", "DD-r²SCAN relaxation of the perfect supercell, and band edges in the primitive cell, in our DFT code (216 atoms): 19 s on one H200.", "HISS in our DFT code: both charges' relaxations, the points of both curves, and the searches for lower electronic states (217 atoms): 296 s on one H100.", "HISS relaxation of the perfect supercell, and band edges in the primitive cell, in our DFT code (216 atoms): 29 s on one H100.", "r²SCAN in our DFT code: both charges' relaxations, the points of both curves, and the searches for lower electronic states (217 atoms): 2,709 s on 32 vCPUs (AMD EPYC 9755).", "r²SCAN relaxation of the perfect supercell, and band edges in the primitive cell, in our DFT code (216 atoms): 36 s on 32 vCPUs (AMD EPYC)."]}